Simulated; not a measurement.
{"title": "B in place of Ga, by its depth in GaN(000-1)-2×2 with Ga adatoms", "sort": "surface segregation", "process": "epitaxy on GaN from the vapour, or its doping, pretreatment or contamination", "equation": "B (deep) + Ga (shallow) → B (shallow) + Ga (deep)", "surface": "GaN(000-1)-2×2 with Ga adatoms: the face that ends in N, with one adatom over a hollow and one rest atom in each 2×2 unit. It is clean.", "series": [{"series": "surface segregation, as the dopant changes (its sublattice: cation sites; crystal: GaN; face: (000-1)-2×2 with metal adatoms; cover: none)", "what_changes": "the dopant", "here": "B"}, {"series": "surface segregation, as the face changes (dopant: B; its sublattice: cation sites; crystal: GaN; cover: none)", "what_changes": "the face", "here": "(000-1)-2×2 with metal adatoms"}, {"series": "surface segregation, as the crystal changes (dopant: B; its sublattice: cation sites; face: (000-1)-2×2 with metal adatoms; cover: none)", "what_changes": "the crystal", "here": "GaN"}], "method": {"slab": "The slab has 10 atomic layers, and was built at the bulk's r²SCAN+rVV10 lattice constants. Its lowest two layers are held, as is the underside's ending of H on three dangling bonds in four and NH₃ on the fourth. The top's reconstruction and cover were chosen, and weren't tested against others. The dopant was relaxed from the lattice's sites. No other form, such as an interstitial, was searched for. For this record DFT relaxed all but the 45 held atoms of the slab's 144 (Ga₆₂BN₆₃H₁₈), in a periodic cell of 11.01 by 11.01 Å at 120° (1.05 nm²) that is 27.5 Å high.", "dft": "Plane-wave PAW DFT in our DFT code, with a cutoff of 510 eV (around which the plane waves fade out), a 2×2 mesh of k-points shifted from Γ by 0.5 and 0.5 of a step, Gaussian smearing of 0.02 eV and a dipole correction. Structures were converged on r²SCAN+rVV10's own forces, to 0.03 eV/Å unless a doubt says otherwise, by our optimiser, in which a learned potential only chooses the next point. Each energy is then a single point with a search for lower electronic states, magnetic ones included. The values in HSE06-D3(BJ), rev-vdW-DF2, RPBE and ωB97M-V are such single points on r²SCAN+rVV10's structures, and not those methods' own minima or saddles. RPBE has no dispersion term, so can put a state that dispersion binds, as it does a large adsorbed molecule, far too high.", "search": "Each slab was relaxed by DFT from the built lattice, with no search for rebuilt forms, so a lower form may exist."}, "known_errors": ["This sort of step missed our check against measurements. Against 6 measured segregation enthalpies on Si(001) and Ge(001), r²SCAN+rVV10 was off by 0.29 eV on average (53% of their mean size), and too low in 4. On the same structures the error was 0.30 eV (53%) in HSE06-D3(BJ), 0.26 eV (47%) in rev-vdW-DF2, 0.28 eV (51%) in RPBE. Of 9 differences over 0.3 eV between those cases, r²SCAN+rVV10 had the right sign in 8, and was off by 0.39 eV (72%) on average. The references are all one laboratory's, from growth that may not have reached equilibrium, and no compound was checked.", "On our structures, mostly of non-metals, VASP's single points repeated 133 of r²SCAN+rVV10's barriers to 0.008 eV on average (1% of their mean size), and 159 reaction energies to 0.012 eV (1%). A finer k-mesh moved such values by under 0.01 eV on average (under 1%), and by 0.17 eV at most.", "Segregation energies can depend more on the k-mesh than that average, where the dopant gives a carrier. A dopant can also give its carrier to the surface's own states, and its energy then needn't have levelled off by the deep reference's layer.", "Energies are electronic ones, extrapolated to no smearing, with no zero-point, thermal or entropy terms and no spin–orbit coupling. They hold for this slab and coverage, and the slab's size wasn't varied for this case."], "values": [{"quantity": "segregation energy to an adatom's place", "definition": "The neutral slab's energy with the B atom there, less that with it in the sixth atomic layer, so it's negative where the shallower site is favoured. There is one B atom to 105 Å² of the face, so neither state is the dilute bulk's. Where a layer has several such sites, the lowest counts.", "eV": {"r²SCAN+rVV10": -0.68, "HSE06-D3(BJ)": -0.87, "rev-vdW-DF2": -0.3, "RPBE": -0.37}, "agreement": "The slab's 3 methods with dispersion agree on the sign, and span 0.57 eV, or 84% of r²SCAN+rVV10's value. RPBE, without dispersion, has the same sign as r²SCAN+rVV10."}, {"quantity": "segregation energy to the second atomic layer", "definition": "As for the value before, at this site.", "eV": {"r²SCAN+rVV10": -0.83, "HSE06-D3(BJ)": -0.92, "rev-vdW-DF2": -0.75, "RPBE": -0.71}, "agreement": "The slab's 3 methods with dispersion agree on the sign, and span 0.17 eV, or 20% of r²SCAN+rVV10's value. RPBE, without dispersion, has the same sign as r²SCAN+rVV10."}, {"quantity": "segregation energy to the fourth atomic layer", "definition": "As for the value before, at this site.", "eV": {"r²SCAN+rVV10": -0.24, "HSE06-D3(BJ)": -0.27, "rev-vdW-DF2": -0.23, "RPBE": -0.23}, "agreement": "The slab's 3 methods with dispersion agree on the sign, and span 0.04 eV, or 17% of r²SCAN+rVV10's value. RPBE, without dispersion, has the same sign as r²SCAN+rVV10."}], "states": {"about": "All of these are r²SCAN+rVV10's, unless a key names another method. An atom's number is its place in the cell, and a bonded neighbour is any atom within about 1.3 times the sum of the covalent radii, which at a saddle can be a mere contact. A slab's gap and edges are those of the whole thin slab at its k-points, surface states and underside included, so they aren't the material's own. Those points omit Γ, so they can overstate even the slab's gap, and serve only to compare states. The dipole is the whole cell's, and is positive where its positive end is on top.", "each": [{"state": "B in an adatom's place", "formula": "Ga₆₂BN₆₃H₁₈", "forms_relaxed_by_dft": 1, "bonded_neighbours_Å": {"B143": "N10 1.54, N8 1.54, N5 1.54, Ga19 2.27, Ga18 2.27, Ga22 2.27"}, "bader_charges_e": {"B143": 2.17}, "gap_eV": {"r²SCAN+rVV10": 1.24, "HSE06-D3(BJ)": 1.9}, "band_edges_from_the_vacuum_eV": {"r²SCAN+rVV10": {"highest_filled": -5.5, "lowest_empty": -4.26}, "HSE06-D3(BJ)": {"highest_filled": -5.73, "lowest_empty": -3.84}}, "dipole_e_Å": -0.45, "positions_Å": "N5 1.99 3.45 19.31; N8 4.26 4.77 19.31; N10 1.99 6.08 19.31; Ga18 3.76 3.02 18.53; Ga19 0.74 4.77 18.53; Ga22 3.76 6.51 18.53; B143 2.75 4.77 19.57"}, {"state": "B in the second atomic layer", "formula": "Ga₆₂BN₆₃H₁₈", "forms_relaxed_by_dft": 2, "bonded_neighbours_Å": {"B18": "N4 1.50, N30 1.60, N8 1.76, N5 1.76"}, "bader_charges_e": {"B18": 2.2}, "gap_eV": {"r²SCAN+rVV10": 1.05, "HSE06-D3(BJ)": 1.77}, "band_edges_from_the_vacuum_eV": {"r²SCAN+rVV10": {"highest_filled": -4.77, "lowest_empty": -3.73}, "HSE06-D3(BJ)": {"highest_filled": -5.01, "lowest_empty": -3.24}}, "dipole_e_Å": -0.14, "positions_Å": "N4 4.42 1.88 18.97; N5 2.10 3.21 19.06; N8 4.42 4.55 19.06; B18 3.72 3.08 18.41; N30 3.66 3.19 16.82"}, {"state": "B in the fourth atomic layer", "formula": "Ga₆₂BN₆₃H₁₈", "forms_relaxed_by_dft": 2, "bonded_neighbours_Å": {"B40": "N52 1.62, N28 1.66, N30 1.66, N25 1.66"}, "bader_charges_e": {"B40": 2.21}, "gap_eV": {"r²SCAN+rVV10": 1.23, "HSE06-D3(BJ)": 1.83}, "band_edges_from_the_vacuum_eV": {"r²SCAN+rVV10": {"highest_filled": -5.0, "lowest_empty": -3.77}, "HSE06-D3(BJ)": {"highest_filled": -5.12, "lowest_empty": -3.29}}, "dipole_e_Å": -0.16, "positions_Å": "N25 3.80 0.23 16.49; N28 6.15 1.59 16.49; N30 3.80 2.94 16.49; B40 4.59 1.59 15.93; N52 4.59 1.59 14.31"}, {"state": "B in the sixth atomic layer", "formula": "Ga₆₂BN₆₃H₁₈", "forms_relaxed_by_dft": 2, "bonded_neighbours_Å": {"B63": "N53 1.66, N51 1.66, N49 1.66, N75 1.67"}, "bader_charges_e": {"B63": 2.19}, "gap_eV": {"r²SCAN+rVV10": 1.19, "HSE06-D3(BJ)": 1.78}, "band_edges_from_the_vacuum_eV": {"r²SCAN+rVV10": {"highest_filled": -4.95, "lowest_empty": -3.76}, "HSE06-D3(BJ)": {"highest_filled": -5.06, "lowest_empty": -3.28}}, "dipole_e_Å": -0.12, "positions_Å": "N49 1.70 0.24 13.98; N51 -0.64 1.59 13.98; N53 1.70 2.94 13.98; B63 0.92 1.59 13.41; N75 0.92 1.59 11.74"}]}, "run_times": ["r²SCAN+rVV10 relaxation in our DFT code, with the learned potential PET-MAD choosing the steps, 7 runs (144 atoms): 119 to 376 s each on 16 vCPUs (AMD EPYC, Intel Xeon).", "r²SCAN+rVV10 single point in our DFT code, with a search for lower electronic states, 7 runs (144 atoms): 142 to 1,011 s each on 16 vCPUs (AMD EPYC, Intel Xeon).", "rev-vdW-DF2 single point in our DFT code, with a search for lower electronic states, 4 runs (144 atoms): 113 to 237 s each on 16 vCPUs (AMD EPYC, Intel Xeon 6975P-C).", "RPBE single point in our DFT code, with a search for lower electronic states, 4 runs (144 atoms): 117 to 355 s each on 16 vCPUs (Intel Xeon).", "HSE06-D3(BJ) single point in our DFT code, with a search for lower electronic states, 4 runs (144 atoms): 25 to 29 s each on one H100.", "ωB97M-V single point in our DFT code, with a search for lower electronic states, 2 runs (144 atoms): 57 to 60 s each on one H100."]}